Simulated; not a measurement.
{"formula": "CaLaFeCrO6", "space_group": "Pc", "property": "refractive index and optical absorption", "method": {"name": "r²SCAN+U by independent particles, moved to HSE06's gap, without excitons, local fields, phonons or spin–orbit coupling", "program": "dft", "known_error": "We have no test on magnets, and in our tests on 54 other crystals with direct gaps over 1.2 eV, it missed the refractive index measured below the gap by 3% on average."}, "notes": ["The onsets share the error of HSE06's gap. In our tests on 44 magnetic insulators of 3d metals, HSE06 missed the measured gap, mostly an edge of absorption, by 0.7 eV on average, and was usually too wide.", "The remaining notes are on the crystal's structure and ground state.", "In our tests on oxides, the gap in r²SCAN with a U missed measured ones by 0.5 eV on average, and was about as often too wide as too narrow.", "r²SCAN+U can choose the wrong magnetic order, or give one to a crystal that really has none."], "caution": "Some of these results are doubtful; see the notes after them.", "values": {"refractive_index_at_long_wavelengths": 2.36, "electronic_permittivity": 5.58, "refractive_index_at_589_nm": 2.68, "refractive_index_at_589_nm_by_polarisation": {"at 3° from a": 2.58, "along b": 2.66, "nearly perpendicular to the ab plane": 2.79}, "birefringence_at_long_wavelengths": 0.126, "birefringence_at_589_nm": 0.204, "abbe_number": null, "onset_of_direct_absorption_at_1_per_μm_eV": 2.19, "onset_above_band_gap_eV": 0.02, "onset_of_direct_absorption_at_10_per_μm_eV": 2.32, "direct_absorption_at_589_nm_per_μm": 0, "efficiency_of_an_ideal_solar_cell_0.5_μm_thick_by_direct_absorption_percent": 18.7}, "structure": {"cell": {"a": 5.451, "b": 5.467, "c": 9.368, "beta": 125.39}, "sites": [["Ca", "2a", 0, 0.2116, 0], ["La", "2a", 0.4827, 0.276, 0.4988], ["Fe", "2a", 0.2385, 0.252, 0.7492], ["Cr", "2a", 0.739, 0.249, 0.2488], ["O", "2a", 0.0549, 0.0301, 0.2865], ["O", "2a", 0.4151, 0.4623, 0.2087], ["O", "2a", 0.4957, 0.0224, 0.7173], ["O", "2a", 0.575, 0.2616, 0.0086], ["O", "2a", 0.9188, 0.2358, 0.4933], ["O", "2a", 0.9873, 0.4737, 0.7909]], "relaxed_in": "r²SCAN+U (U = 2.5 eV on Fe and 1 eV on Cr)", "starting_structure": "a calculated one from the Materials Project"}, "ground_state": {"method": "r²SCAN+U", "program": "dft", "energy_above_hull_meV_per_atom": 30, "magnetic_order": "antiferromagnetic"}, "notes_on_the_results": {"notes": ["Every transition is moved up by 1.24 eV, which makes the least direct gap 2.18 eV, as in HSE06. That is also its band gap, to within 0.02 eV.", "The transition across r²SCAN+U's least direct gap is weak: its Kane energy 2|p|²/m is 0.05 eV, as a mean over polarisations. The first transition at that point whose mean Kane energy is 1 eV or more lies 2.72 eV higher.", "The polarisations' onsets lie close together: their spread, from where one reaches 1 per μm to where all do, is 0.04 eV.", "Up to 9 eV, the mean ε₂, smoothed, has 5 peaks, of which the lowest in energy and the most prominent are 2.1 at 2.4 eV, 2.9 at 4.0 eV, 6.1 at 5.1 eV and 4.5 at 6.3 eV.", "The mean index doesn't rise from 656 nm to 486, where it is 2.55 and 2.41, so it has no Abbe number.", "Sunlight (AM1.5G) offers 11.2 mA/cm² above the band gap of 2.17 eV, of which a film 500 nm thick on a mirror, with no reflection at its front, absorbs 10.8. With only the radiative loss of a perfect absorber with that gap, a film's efficiency would be 18.7%. That is as uncertain as the absorption near the edge.", "The shift exceeds the gap that it corrects, so the strength of the absorption near the edge is uncertain. Where that absorption is strong, the index is uncertain too, even at long wavelengths. In a magnet one shift for all transitions is crude, and those within an ion's own shell, which colour many such crystals, are missing. r²SCAN+U misplaces the f levels of La, so the transitions from or to them are unreliable."]}, "run_times": {"this_property": ["HSE06 single point with band energies (40 atoms, 16 k-points, bands at 5 k-points, spin-polarised): 5.3 min on 16 vCPUs (AMD EPYC).", "r²SCAN+U single point with independent-particle optics, 2 runs (40 atoms, 96 k-points, spin-polarised): 5.5 min (1 k-point for the optics, 158 empty bands) and 84 min (213 empty bands) on 16 vCPUs (AMD EPYC).", "Together these used 25 vCPU-hours."]}}